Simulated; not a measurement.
{"formula": "NbCo2B", "space_group": "P2_1/c", "property": "altermagnetism and spin splitting", "method": {"name": "r²SCAN", "program": "dft", "known_error": "Its classing of a given order agreed with a second analysis for all 137 antiferromagnets in our tests, so it is as sure as the calculated order and structure."}, "notes": ["The remaining notes are on the crystal's structure and ground state.", "r²SCAN puts the magnetic metals Cr, Fe and Co too low in energy beside many of their compounds, so one that has been made can seem unstable, most of all where that element is among its competing phases.", "r²SCAN can give a metal moments that are too large, or that the real one lacks, and can choose the wrong order."], "structure": {"cell": {"a": 4.594, "b": 6.401, "c": 6.249, "beta": 110.29}, "sites": [["Nb", "4e", 0.1176, 0.2332, 0.0288], ["Co", "4e", 0.2845, 0.5565, 0.8466], ["Co", "4e", 0.3052, 0.5556, 0.3008], ["B", "4e", 0.4481, 0.7236, 0.6136]], "relaxed_in": "r²SCAN", "starting_structure": "a calculated one from the Materials Cloud three-dimensional crystals database, as copied in the data set Massive Atomic Diversity"}, "values": {"is_altermagnet": false, "largest_spin_moment_within_a_sphere_μB": 1.28, "best_other_order_less_best_altermagnet_meV_per_magnetic_atom": -11}, "ground_state": {"method": "r²SCAN", "program": "dft", "energy_above_hull_meV_per_atom": 47, "magnetic_order": "antiferromagnetic"}, "notes_on_the_results": {"notes": ["In the calculated order, spins are parallel out to 2.47 Å, and opposed in half of the Co1–Co2 pairs at 2.51 Å and in all of the Co2–Co2 pairs at 2.61 Å. An element's sites are numbered as they come in the structure. The real crystal's pattern can be another.", "It isn't an altermagnet, since a translation takes one spin's atoms to the other's, which makes the two spins' bands the same at every k-point. Of the orders that were searched, the best altermagnet lies 11 meV per Co higher. That compares the best order of each sort on the structure and k-points of the search's rougher runs, and so leaves out what each gains by relaxing."]}}